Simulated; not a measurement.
{"formula": "CoMnCr4S8", "space_group": "F-43m", "property": "effective masses", "method": {"name": "r²SCAN without spin–orbit coupling or phonons, as the bare bands' conductivity masses, averaged over each edge's carriers at 300 K", "program": "The DFT code and BoltzTraP2 26.3.1", "known_error": "We have no test on magnets, whose masses depend strongly on the functional."}, "notes": ["The distance to the next band is the least at one k-point, among the states within 0.1 eV of the edge.", "A density-of-states mass is that of one band with both spins which would hold as many carriers.", "The moments are held in their order, which a real crystal may have lost at 300 K. Another order, even of nearly the same energy, can halve or double a heavy mass.", "Coordinates of k are in the reciprocal axes of the conventional cell.", "The remaining notes are on the crystal's structure and ground state.", "r²SCAN's large moments can open a gap in a chalcogenide or pnictide of Fe, Co or Ni that is really a metal, as FeSe is, though a real gap may also be over twice as wide.", "r²SCAN can choose the wrong magnetic order, or give one to a crystal that really has none."], "caution": "Some of these results are doubtful; see the notes after them.", "values": {"electron_mass_mₑ": 1.4, "electron_density_of_states_mass_mₑ": 1.9, "effective_density_of_conduction_states_at_300_K_per_cm3": 6.7e+19, "conduction_bottom_at": "X", "distance_to_the_next_conduction_band_of_its_spin_eV": 0.04, "distance_to_the_conduction_bottom_of_the_other_spin_eV": 0.44, "hole_mass_mₑ": 1.9, "hole_density_of_states_mass_mₑ": 8.0, "effective_density_of_valence_states_at_300_K_per_cm3": 5.6e+20, "valence_top_at": "L", "distance_to_the_next_valence_band_of_its_spin_eV": 0.0, "distance_to_the_valence_top_of_the_other_spin_eV": 0.38}, "structure": {"cell": {"a": 10.012}, "sites": [["Co", "4a", 0, 0, 0], ["Mn", "4c", 0.25, 0.25, 0.25], ["Cr", "16e", 0.6258, 0.6258, 0.6258], ["S", "16e", 0.3859, 0.3859, 0.3859], ["S", "16e", 0.8671, 0.8671, 0.8671]], "relaxed_in": "r²SCAN", "starting_structure": "a calculated one from the Materials Project"}, "ground_state": {"method": "r²SCAN", "program": "dft", "energy_above_hull_meV_per_atom": 1, "magnetic_order": "ferrimagnetic"}, "notes_on_the_results": {"notes": ["Two bands of one spin meet at the valence top.", "HSE06 puts the valence top near k = (0.33, 0.33, 0.33), so the holes' masses may differ from these.", "The gap of these bands, 0.92 eV, is well under HSE06's, 1.97, but HSE06 can overstate the gaps of such compounds, so either may be the nearer."]}, "run_times": {"this_property": ["r²SCAN single point with band energies, 6 runs (14 atoms, 6×6×6 k-mesh, spin-polarised): from 14 s (bands at 16 k-points) to 53 s (bands at 246 k-points) on 16 vCPUs (AMD EPYC), summing to 3.3 min.", "r²SCAN single point with band energies (14 atoms, 6×6×6 k-mesh, bands at 1 k-point, spin-polarised): 36 s on 4 vCPUs (AMD EPYC).", "BoltzTraP2, band interpolation and Boltzmann transport (14 atoms, 12 bands, 342 irreducible k-points): 16 s on 4 vCPUs (AMD EPYC).", "Together these used 57 vCPU-minutes."]}}